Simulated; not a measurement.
{"formula": "Na3Np2SbTe6", "space_group": "C2/m", "property": "magnetic ordering temperature, exchange couplings and magnons", "method": {"name": "r²SCAN linear response, with a classical Monte Carlo", "program": "The DFT code and UppASD 6.0.2", "known_error": "Our tests had too few crystals with such spins to give its error."}, "notes": ["These values belong to the calculated collinear order, which may well not be the real one, and another order would have others.", "The spins are turned slightly, with all the electrons free to relax, and the energy is mapped on E = −Σ J e·e over pairs of unit vectors, so a positive J favours parallel spins.", "The response is on a k-mesh of 36 points, with 252 empty bands and a smearing of 0.05 eV.", "The Curie–Weiss temperature is much rougher than an ordering temperature, and can have the wrong sign where couplings compete.", "With the same couplings, quantum spins S would have mean-field and Curie–Weiss temperatures (S + 1)/S times as large as these classical ones.", "The remaining notes are on the crystal's structure and ground state.", "A partly filled 5f shell has several states in r²SCAN, and a calculation can end in one that is up to 0.1 eV per atom above the lowest, with another gap and another ranking of the magnetic orders.", "The ground state's moments on neptunium are the spins alone, without the orbital moments that spin–orbit coupling brings. The real moments on neptunium, and their order, may be quite different, or they may vanish.", "With moments on an open 5f shell, the gap in r²SCAN+rVV10 was typically one to two thirds of HSE06's in our tests, both without spin–orbit coupling, which may narrow them.", "With spin–orbit coupling a gap in r²SCAN+rVV10 is usually too narrow, so it needn't be nearer the real one than the gap without.", "r²SCAN+rVV10 can choose the wrong magnetic order, or give one to a crystal that really has none."], "caution": "Some of these results are doubtful; see the notes after them.", "values": {"neel_temperature_K": null}, "structure": {"cell": {"a": 7.772, "b": 13.514, "c": 7.828, "beta": 109.44}, "sites": [["Na", "2a", 0, 0, 0], ["Na", "4g", 0, 0.3345, 0], ["Np", "4h", 0, 0.1662, 0.5], ["Sb", "2d", 0, 0.5, 0.5], ["Te", "4i", 0.2534, 0, 0.7377], ["Te", "8j", 0.242, 0.3373, 0.7389]], "relaxed_in": "r²SCAN+rVV10", "starting_structure": "a calculated one from the Alexandria database"}, "ground_state": {"method": "r²SCAN+rVV10", "program": "dft", "energy_above_hull_meV_per_atom": 7, "magnetic_order": "antiferromagnetic", "kind_of_order_is_decided_in_this_method": false}, "notes_on_the_results": {"notes": ["Because of the f moments of Np, none of the figures below is given as a value.", "In this calculation it is an insulator. Its spins are Np 3.99 μB, with what they induce around them. Spin–orbit coupling is left out, and the functional describes the f moments of Np badly, so what follows may be far from the truth.", "The chief couplings in meV, each with the first atom's number of such neighbours and how their spins lie: Np–Np +2.60 (3 at 4.50 Å, 33% opposed), −0.07 (2 at 7.79 Å, parallel), −0.04 (2 at 7.79 Å, opposed), −0.49 (1 at 8.98 Å, opposed), −0.07 (1 at 8.98 Å, opposed), −0.07 (1 at 9.02 Å, opposed), +0.05 (1 at 9.02 Å, opposed), −0.04 (3 at 9.02 Å, 33% opposed).", "All of one atom's couplings add up to: Np +2.75 meV. In such a sum each counts as positive where it favours this order. The model fades them out between 7 and 14 Å, and each sum is of the faded ones, though the chief couplings are given whole. Pairs that the crystal's symmetry relates have different couplings in this order, which no Heisenberg model on a rigid lattice would give. One cause may be that the order strains the cell, so that the pairs' lengths differ from those listed by up to 0.05 Å. The couplings are therefore averaged, and then add up to: Np +3.05 meV. In the model, parallel spins lie 2.0 meV per spin below this order, with the structure held.", "Cooled in UppASD, the model ends in another collinear order, 2.0 meV per spin below this order. That gain is 57.0% of the cooled state's energy. In that state the Np–Np pairs at 4.50 Å that are opposed in this order have a mean cosine of +1.00, and the Np–Np pairs at 8.98 Å that are opposed in this order have a mean cosine of +1.00. That is for the averaged couplings. With those that were calculated, a small turn lowers this order's energy markedly, so a canted state or another order may lie lower.", "In a classical Monte Carlo (UppASD) the cooled state orders at 10 K, against 27 K in mean field. That state isn't the collinear order that was calculated. Couplings from small turns may not hold so far from the calculated order, so they suggest only that turning some spins would lower it. The Curie–Weiss temperature is +27 K for these classical spins.", "In our tests this response put near neighbours' couplings up to about 4 meV too far in favour of the order that it started from. With couplings as weak as these, that can decide whether the order is stable, and raise its temperature and its magnons' energies and speeds.", "The remaining notes are on the crystal's structure and ground state.", "In its magnetic order, a distortion strains the crystal by up to 0.4% and shifts atoms by up to 0.01 Å, which is averaged out in the structure that is given.", "The ground state's band edges weren't searched for again with spin–orbit coupling, so its gap with that may be too wide.", "Its orders lie further apart than couplings of spins could put them, mostly by their fillings of the 5f orbitals, so the order is in doubt."]}, "run_times": {"this_property": ["r²SCAN single point (24 atoms, 18 k-points, spin-polarised, light settings): 39 s on 16 vCPUs (Intel Xeon).", "r²SCAN single point with exchange couplings (24 atoms, 36 k-points, spin-polarised): 17 min on 32 vCPUs (Intel Xeon).", "UppASD, classical Heisenberg Monte Carlo temperature scan with the model's ground state (4 spins and 120 couplings per cell, supercells of some thousands of spins): 31 s on 16 vCPUs (Intel Xeon).", "Together these used 9.3 vCPU-hours."]}}